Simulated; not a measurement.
{"formula": "FeNbO4", "space_group": "C2/m", "property": "effective masses", "method": {"name": "r²SCAN+U without spin–orbit coupling or phonons, as the bare bands' conductivity masses, averaged over each edge's carriers at 300 K", "program": "The DFT code and BoltzTraP2 26.3.1"}, "notes": ["A carrier's mass is the harmonic mean over directions.", "The distance to the next band is the least at one k-point, among the states within 0.1 eV of the edge.", "The masses are averaged over magnetic domains.", "The moments are held in their order, which a real crystal may have lost at 300 K. Another order, even of nearly the same energy, can halve or double a heavy mass.", "These masses can depend strongly on the U, and with the same U two codes differed by a quarter in one of our tests. Real carriers in such a crystal may hop as small polarons, which are left out.", "The remaining notes are on the crystal's structure and ground state.", "In our tests on oxides, the gap in r²SCAN with a U missed measured ones by 0.5 eV on average, and was about as often too wide as too narrow.", "r²SCAN+U can choose the wrong magnetic order, or give one to a crystal that really has none."], "caution": "Some of these results are doubtful; see the notes after them.", "structure": {"cell": {"a": 12.549, "b": 3.838, "c": 6.694, "beta": 107.54}, "sites": [["Fe", "4i", 0.1985, 0, 0.3103], ["Nb", "4i", 0.1032, 0, 0.7279], ["O", "4i", 0.054, 0, 0.3657], ["O", "4i", 0.137, 0, 0.0091], ["O", "4i", 0.2568, 0, 0.6472], ["O", "4i", 0.3651, 0, 0.2988]], "relaxed_in": "r²SCAN+U (U = 2.5 eV on Fe)", "starting_structure": "a calculated one from the Materials Project"}, "values": {"electron_mass_mₑ": 3.9, "electron_masses_by_direction_mₑ": {"along b": 2.8, "at 25° from the normal to the ab plane": 3.3, "at 25° from a": 9.6}, "electron_density_of_states_mass_mₑ": 3.6, "effective_density_of_conduction_states_at_300_K_per_cm3": 1.7e+20, "distance_to_the_next_conduction_band_of_its_spin_eV": 0.06, "hole_mass_mₑ": 5.4, "hole_masses_by_direction_mₑ": {"along c": 3.8, "along b": 4.2, "normal to the bc plane": 19}, "hole_density_of_states_mass_mₑ": 7.7, "effective_density_of_valence_states_at_300_K_per_cm3": 5.3e+20, "distance_to_the_next_valence_band_of_its_spin_eV": 0.1}, "ground_state": {"method": "r²SCAN+U", "program": "dft", "energy_above_hull_meV_per_atom": 0, "magnetic_order": "antiferromagnetic"}, "notes_on_the_results": {"notes": ["The magnetic cell is twice as large as the crystal's primitive cell. That folds the bands, so the next band can be the same one, brought from another wavevector."], "on_the_method": {"known_error": "We have no test on magnets or on bands as narrow as its electrons' and holes', whose masses depend strongly on the functional and the U, and whose real carriers often hop as small polarons."}}, "run_times": {"this_property": ["r²SCAN+U single point with band energies, 5 runs (24 atoms, 144 k-points, spin-polarised): from 23 s (bands at 1 k-point) to 2.2 min (bands at 320 k-points) on 16 vCPUs (AMD EPYC), summing to 6.0 min.", "BoltzTraP2, band interpolation and Boltzmann transport (24 atoms, 20 bands, 366 irreducible k-points): 7 s on 4 vCPUs (Intel Xeon).", "Together these used 96 vCPU-minutes."]}}